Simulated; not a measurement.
{"formula": "InSn(BF4)F2", "space_group": "C2", "property": "large polarons", "method": {"name": "r²SCAN+rVV10, by Fröhlich's model and Feynman's solution of it, from the band masses, the Born charges and the vibrations at Γ, with the response to a field in r²SCAN", "program": "dft", "known_error": "In our tests on six simple semiconductors and halides, the electrons' coupling lay within 20% of the value that follows from measurements in five (listed by Devreese, arXiv:cond-mat/0004497) and was half of it in CuCl (whose measured phonon we took from memory), and holes, edges of d or f bands and compounds of Pb, Bi or Po weren't tested."}, "notes": ["Spin–orbit coupling is left out. Where an edge is made of the levels of In or Sn, other than s levels, it can change that carrier's mass severalfold, and the other values change with the mass.", "Masses are in electron masses, at the polar phonons' energy from each band edge, and α is the Fröhlich coupling. The model leaves out short-range forces, which can trap a carrier whatever its α.", "Here k is in the reciprocal vectors of the cell that is given.", "The remaining notes are on the crystal's structure and ground state.", "The gap of a halide in r²SCAN+rVV10 is typically 25 to 35% too narrow, by our tests."], "caution": "Some of these results are doubtful; see the notes after them.", "values": {"electron_frohlich_coupling": null, "electron_polaron_binding_meV": null, "electron_polaron_mass_m_e": null, "hole_frohlich_coupling": null, "hole_polaron_binding_meV": null, "hole_polaron_mass_m_e": null, "mean_longitudinal_polar_phonon_meV": null}, "structure": {"cell": {"a": 6.733, "b": 13.036, "c": 5.359, "beta": 132.34}, "sites": [["In", "2a", 0, 0, 0], ["Sn", "2b", 0, 0.7475, 0.5], ["B", "2b", 0, 0.2587, 0.5], ["F", "4c", -0.0763, 0.3192, 0.2341], ["F", "4c", 0.2184, 0.6313, 0.8378], ["F", "4c", 0.2159, 0.195, 0.6059]], "relaxed_in": "r²SCAN+rVV10", "starting_structure": "a calculated one from the Alexandria database"}, "ground_state": {"method": "r²SCAN+rVV10", "program": "dft", "energy_above_hull_meV_per_atom": 79, "magnetic_order": "none"}, "notes_on_the_results": {"notes": ["A vibration at Γ is imaginary, at 31i cm⁻¹, so the crystal would distort. That vibration's kinetic energy is 61% In and 30% F.", "ε∞ is 2.53. What follows is for the undistorted crystal, and leaves out any vibration that stays imaginary with the long wave's own field. By the others, 1/ε∞ − 1/ε₀, as a mean over directions, is 0.298. The longitudinal polar modes that screen most lie between 4 and 124 meV. One mean stands for them only roughly. Of all this, only ε∞ counts as a value.", "Electrons, at a point near k = (0.52, 0, −0.57): the conductivity mass is 0.99, and α uses ⟨√m⟩² = 1.1. Summed over the polar modes, α is 8.78, and with a mean phonon of 22 meV the length √(ħ/2mω) is 12.8 Å. The polaron is bound by 245 meV, and its mass is 94. With the band's anisotropy, the coupling is taken to add to the polaron's mass as α = 9.70 would in a round band. By direction and band, the masses run from about 0.64 to 2.0 or more, so one mass stands for them only roughly. The polaron's binding and mass are unsure, since so strongly coupled a carrier may well trap itself and hop, which a large polaron's model doesn't describe. None of these numbers for the electrons counts as a value, since the crystal would distort.", "Holes, at Γ: the conductivity mass is 0.99, and α uses ⟨√m⟩² = 1.2. Summed over the polar modes, α is 9.87, and with a mean phonon of 22 meV the length √(ħ/2mω) is 12.0 Å. The polaron is bound by 285 meV, and its mass is 280. With the band's anisotropy, the coupling is taken to add to the polaron's mass as α = 12.02 would in a round band. By direction and band, the masses run from about 0.44 to 2.8 or more, so one mass stands for them only roughly. The polaron's binding and mass are unsure, since so strongly coupled a carrier may well trap itself and hop, which a large polaron's model doesn't describe. None of these numbers for the holes counts as a value, since the crystal would distort.", "The remaining notes are on the crystal's structure and ground state.", "The crystal's relaxation moved far from the starting structure."]}, "run_times": {"this_property": ["r²SCAN+rVV10 finite-difference Γ-point phonons with their ground state (9 atoms, 63 k-points): 79 s on 16 vCPUs (Intel Xeon).", "r²SCAN DFPT permittivity and Born charges with their ground state (9 atoms, 63 k-points, further k-points of its own for the field's response): 11 s on 16 vCPUs (Intel Xeon).", "r²SCAN+rVV10 single point with band energies, 2 runs (9 atoms, 63 k-points): 14 s (bands at 105 k-points) and 16 s (bands at 196 k-points) on 16 vCPUs (Intel Xeon).", "Together these used 32 vCPU-minutes."]}}